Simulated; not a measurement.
{"formula": "Ba3Au8Ga3", "space_group": "C2/m", "property": "relaxed structure and formation energy", "method": {"name": "r²SCAN", "program": "dft", "known_error": "On alloys and other crystals with few anions or none in our tests, it missed measured formation enthalpies by 0.05 eV per atom and volumes by 1.5% on average. Its competing phases and elements may have used any of our builds. Put on one zero, their energies agreed within 0.13 meV per atom in nine of ten, but about one magnetic run in fifty ended in another state."}, "notes": ["A learned potential took the relaxation's first steps, and DFT finished it. No distortion of lower symmetry was looked for, except any that an order of spins or orbitals brings, so the crystal may be unstable against one.", "The values with spin–orbit coupling rest on a further run, with no atom moved. All the others leave it out.", "The hull is built from a list of measured and predicted phases of these elements, in the same method. Most of those were relaxed by a learned potential and then loosely by DFT, which in a few left the potential's cell as it was.", "In our tests the cohesive energies of 22 transition metals missed by 0.4 eV per atom on average, and a compound carries its elements' errors in proportion.", "The states at the Fermi level are averaged over about 0.1 eV.", "A label such as Ba1 counts that element's sites, in the structure's order.", "The formation energy is relative to bcc Ba, fcc Au and α-Ga.", "Our list of phases has no other structure of this formula, so none was compared."], "values": {"formation_energy_eV_per_atom": -0.593, "energy_above_hull_meV_per_atom": 62, "cohesive_energy_eV_per_atom": 3.59, "band_gap_eV": 0.0, "states_at_fermi_level_per_eV_per_atom": 0.49, "unenhanced_sommerfeld_coefficient_mJ_per_K2_per_mol_of_atoms": 1.16, "density_g_per_cm3": 11.04, "volume_Å3_per_atom": 23.61, "magnetic_order": "none", "formation_energy_with_spin_orbit_eV_per_atom": -0.593, "band_gap_with_spin_orbit_eV": 0.0, "states_at_fermi_level_with_spin_orbit_per_eV_per_atom": 0.48, "dimensions_of_bonding": 3, "is_polar": false, "nearest_neighbours_Å": {"Au–Ga": 2.53, "Ba–Au": 3.18}, "neighbours": {"Ba1": "12 Au at 3.18 to 3.79 Å and 4 Ga at 3.79 Å", "Ba2": "10 Au at 3.29 to 3.76 Å and 3 Ga at 3.62 Å", "Au1": "1 Ga at 2.53 Å, 4 Au (2 at 2.87 and 2 at 2.97 Å) and 4 Ba (1 at 3.18, 2 at 3.29 and 1 at 3.57 Å)", "Au2": "4 Ga (2 at 2.63, 1 at 2.71 and 1 at 3.07 Å), 2 Au at 2.94 Å and 3 Ba (1 at 3.39 and 2 at 3.44 Å)", "Au3": "1 Ga at 2.64 Å, 3 Au (2 at 2.87 and 1 at 3.06 Å) and 5 Ba (2 at 3.30, 2 at 3.32 and 1 at 3.58 Å)", "Au4": "3 Ga (1 at 2.79 and 2 at 2.94 Å), 5 Au (2 at 2.94, 2 at 2.97 and 1 at 3.06 Å) and 4 Ba (1 at 3.38, 1 at 3.76 and 2 at 3.79 Å) [1 more Au at 3.69 Å]", "Ga1": "8 Au (2 at 2.53, 4 at 2.94 and 2 at 3.07 Å, the nearest two 180° apart)", "Ga2": "5 Au at 2.63 to 2.79 Å, 2 Ga at 3.48 Å and 5 Ba (3 at 3.62 and 2 at 3.79 Å)"}, "lowest_mixture_of_other_formulas": [{"formula": "BaAu3Ga2", "space_group": "Cmcm", "share_of_atoms": 0.429, "formation_energy_eV_per_atom": -0.591, "structure_is_from": "Alexandria"}, {"formula": "BaAu3Ga", "space_group": "P4/nmm", "share_of_atoms": 0.357, "formation_energy_eV_per_atom": -0.636, "structure_is_from": "our own calculations"}, {"formula": "BaAu2", "space_group": "P6/mmm", "share_of_atoms": 0.214, "formation_energy_eV_per_atom": -0.816, "structure_is_from": "the Materials Project"}], "energy_above_that_mixture_meV_per_atom": 62}, "structure": {"cell": {"a": 17.297, "b": 4.577, "c": 9.616, "beta": 119.75}, "sites": [["Ba", "2a", 0, 0, 0], ["Ba", "4i", 0.2964, 0, 0.3412], ["Au", "4i", 0.1019, 0, 0.3808], ["Au", "4i", 0.1433, 0, 0.8556], ["Au", "4i", 0.3614, 0, 0.7573], ["Au", "4i", 0.4767, 0, 0.2911], ["Ga", "2c", 0, 0, 0.5], ["Ga", "4i", 0.3229, 0, 0.9903]], "relaxed_in": "r²SCAN", "before_relaxation": {"source": "a calculated one from the Alexandria database", "space_group": "C2/m", "cell": {"a": 17.527, "b": 4.662, "c": 9.663, "beta": 120.12}, "sites": [["Ba", "2a", 0, 0, 0], ["Ba", "4i", 0.2958, 0, 0.3368], ["Au", "4i", 0.1049, 0, 0.3851], ["Au", "4i", 0.1421, 0, 0.853], ["Au", "4i", 0.3609, 0, 0.7545], ["Au", "4i", 0.4797, 0, 0.2933], ["Ga", "2c", 0, 0, 0.5], ["Ga", "4i", 0.3247, 0, 0.9908]]}}, "notes_on_the_results": {"notes": ["No lower state came from starting with parallel spins."]}, "run_times": {"relaxation_and_ground_state": ["The learned potential PET-MAD, first guess at the structure, which DFT may not use (14 atoms): 12 s on 4 vCPUs (AMD EPYC).", "r²SCAN single point, 2 runs (14 atoms): 43 s (108 k-points, light settings) and 54 s (36 k-points, spin-polarised) on 4 vCPUs (Intel Xeon).", "r²SCAN single point, 3 runs (14 atoms): from 8 s (108 k-points, spin-polarised, light settings) to 25 s (288 k-points) on 16 vCPUs, summing to 51 s.", "r²SCAN relaxation (14 atoms, 120 k-points, 6 steps): 48 s on 16 vCPUs (Intel Xeon).", "r²SCAN single point with band energies (14 atoms, 144 k-points, bands at 218 k-points): 78 s on 16 vCPUs (Intel Xeon).", "r²SCAN single point with density of states (14 atoms, 81 k-points, 648-point k-mesh for the density of states): 16 s on 16 vCPUs (AMD EPYC).", "r²SCAN+SOC single point with density of states (14 atoms, 81 k-points, 648-point k-mesh for the density of states): 3.0 min on 16 vCPUs (Intel Xeon).", "Together these used 1.8 vCPU-hours."]}}